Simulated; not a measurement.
{"formula": "Sr2Pt2In", "space_group": "C2/c", "property": "surface energy and work function", "of": {"face": "(0 0 1)", "terminations": ["half a plane of In, with Sr at 0.83 Å beneath it as cut", "half a plane of In, with Sr at 0.83 Å beneath it as cut"]}, "method": {"name": "r²SCAN on a slab", "program": "dft", "known_error": "In our r²SCAN tests, work functions were 0.2 eV too low on average and up to 0.7 (37 faces of 16 crystals), and five elements' mean surface energies within 21% of measurement; compounds' are untested."}, "notes": ["The surface stress is rough: in our test on one face of a metal, it went from 0.8 to 1.9 N/m with the mesh and the thickness.", "The cut leaves half of one plane on each side, and a face that ends in a whole plane can have very different values.", "The cut breaks 12.8 Sr–In (3.52 to 3.62 Å), 12.8 Sr–Pt (3.24 to 3.25 Å), 9.6 Sr–Sr (3.83 to 3.85 Å) and 6.4 Pt–In (2.76 to 2.78 Å) bonds per nm², for the two new faces together.", "The slab's two sides end in the same planes, but their atoms may lie differently, so its energy and stress are their means, and any pair of numbers has one for each.", "The slab is bare and stoichiometric. A learned potential (PET-OMat) chose its cut and starting positions, from which r²SCAN relaxed it, with its middle held. A reconstruction may have been missed, and no other thickness was tried.", "The values leave out spin–orbit coupling."], "values": {"mean_surface_energy_J_per_m2": 0.89, "work_function_eV": [2.85, 2.89], "mean_tensile_surface_stress_averaged_over_directions_N_per_m": 1.2, "outer_atoms_move_out_from_slab_middle_A": [{"In": -0.11}, {"In": -0.15}]}, "structure": {"cell": {"a": 10.353, "b": 6.016, "c": 8.31, "beta": 103.2}, "sites": [["Sr", "8f", 0.1478, 0.1429, 0.1469], ["Pt", "8f", 0.1376, 0.3615, 0.502], ["In", "4e", 0, 0.6327, 0.25]], "relaxed_in": "r²SCAN", "starting_structure": "a measured one from the Crystallography Open Database", "slab": {"atoms": 40, "thickness_A": 16.2, "surface_cell": {"a": 5.99, "b": 10.4, "gamma": 89.7}}}, "ground_state": {"method": "r²SCAN", "program": "dft", "energy_above_hull_meV_per_atom": 0, "magnetic_order": "none"}, "notes_on_the_results": {"notes": ["Another cut of this face gives 0.93 J/m², as the mean of its two sides.", "Another cut of this face gives 0.89 J/m²."]}, "run_times": {"this_property": ["The learned potential PET-OMat, first guess at the structure, which DFT may not use (10 atoms): 8 s on 4 vCPUs (Intel Xeon).", "The learned potential PET-OMat, screening and relaxations of candidate slabs, 3 runs (at most 112 atoms): from 31 s (1 face) to 2.7 min (15 faces) on 16 vCPUs, summing to 4.0 min.", "r²SCAN relaxation in a fixed cell, 6 runs (cell with vacuum): from 44 s (30 atoms, 28 k-points, 4 steps) to 2.5 min (30 atoms, 35 k-points, 6 steps) on 16 vCPUs (AMD EPYC), summing to 9.1 min.", "r²SCAN single point, 11 runs: from 22 s (10 atoms, 900 k-points) to 2.6 min (40 atoms, 60 k-points, cell with vacuum) on 16 vCPUs, summing to 16 min.", "Together these used 7.7 vCPU-hours.", "These runs were for 6 cuts of its faces together."]}}